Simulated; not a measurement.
{"formula": "Mg2Mn3TiS8", "space_group": "C2/m", "property": "relaxed structure and formation energy", "method": {"name": "r²SCAN", "program": "dft", "known_error": "On magnetic metals in our tests, it missed measured formation enthalpies by 0.08 eV per atom and volumes by 2% on average. Its competing phases and elements may have used any of our builds. Put on one zero, their energies agreed within 0.13 meV per atom in nine of ten, but about one magnetic run in fifty ended in another state."}, "notes": ["A learned potential took the relaxation's first steps, and DFT finished it. No distortion of lower symmetry was looked for, except any that an order of spins or orbitals brings, so the crystal may be unstable against one.", "The hull is built from a list of measured and predicted phases of these elements, in the same method. Most of those were relaxed by a learned potential and then loosely by DFT, which in a few left the potential's cell as it was.", "In our tests the cohesive energies of 22 transition metals missed by 0.4 eV per atom on average, and a compound carries its elements' errors in proportion.", "The states at the Fermi level are averaged over about 0.1 eV.", "A label such as Mn1 counts that element's sites, in the structure's order.", "Without a U, r²SCAN can turn an insulating sulfide or selenide with moments into a metal, as r²SCAN did GaV₄S₈ in our tests, though most such metals had no gap in HSE06 either.", "r²SCAN can give a metal moments that are too large, or that the real one lacks, and can choose the wrong order."], "caution": "Some of these results are doubtful; see the notes after them.", "values": {"formation_energy_eV_per_atom": -1.225, "energy_above_hull_meV_per_atom": 62, "cohesive_energy_eV_per_atom": 4.18, "band_gap_eV": 0.0, "states_at_fermi_level_per_eV_per_atom": 0.22, "unenhanced_sommerfeld_coefficient_mJ_per_K2_per_mol_of_atoms": 0.52, "density_g_per_cm3": 3.12, "volume_Å3_per_atom": 19.7, "magnetic_order": "ferrimagnetic", "kind_of_order_is_decided_in_this_method": true, "net_moment_μB_per_formula_unit": 3.56, "dimensions_of_bonding": 3, "is_polar": false, "nearest_neighbours_Å": {"Mn–S": 2.39, "Ti–S": 2.4, "Mg–S": 2.43}, "neighbours": {"Mg": "4 S at 2.43 Å [MgS₄ tetrahedron, angles 106 to 115°]", "Mn1": "6 S (2 at 2.43 and 4 at 2.56 Å) [MnS₆ octahedron, angles 82 to 98°]", "Mn2": "6 S (2 at 2.39, 2 at 2.45 and 2 at 2.60 Å) [MnS₆ octahedron, angles 84 to 96°]", "Ti": "6 S (2 at 2.40 and 4 at 2.47 Å) [TiS₆ octahedron, angles 86 to 94°]", "S1 and S3": "1 Ti at 2.40 to 2.47 Å, 1 Mg at 2.43 Å and 2 Mn at 2.39 to 2.60 Å", "S2": "1 Mg at 2.43 Å and 3 Mn (1 at 2.43 and 2 at 2.45 Å)"}, "shortest_distances_of_other_pairs_Å": {"Mn–Mn": 3.62, "Mn–Ti": 3.62}, "lowest_mixture_of_other_formulas": [{"formula": "MgS", "space_group": "Fm-3m", "share_of_atoms": 0.286, "formation_energy_eV_per_atom": -1.677, "structure_is_from": "the Materials Project"}, {"formula": "MnS", "space_group": "F-43m", "share_of_atoms": 0.286, "formation_energy_eV_per_atom": -1.12, "structure_is_from": "the Materials Project"}, {"formula": "MnS2", "space_group": "P-3m1", "share_of_atoms": 0.214, "formation_energy_eV_per_atom": -0.782, "structure_is_by_analogy": true}, {"formula": "TiS2", "space_group": "P-3m1", "share_of_atoms": 0.214, "formation_energy_eV_per_atom": -1.498, "structure_is_from": "the Materials Project"}], "energy_above_that_mixture_meV_per_atom": 62}, "structure": {"cell": {"a": 12.384, "b": 7.467, "c": 7.477, "beta": 127.08}, "sites": [["Mg", "4i", 0.3762, 0, 0.6117], ["Mn", "2a", 0, 0, 0], ["Mn", "4e", 0.25, 0.25, 0], ["Ti", "2c", 0, 0, 0.5], ["S", "4i", 0.2427, 0, 0.7513], ["S", "4i", 0.2443, 0, 0.2064], ["S", "8j", 0.0092, 0.2256, 0.7511]], "relaxed_in": "r²SCAN", "before_relaxation": {"source": "a calculated one from the Materials Project", "space_group": "R-3m", "cell": {"a": 7.327, "c": 17.877}, "sites": [["Mg", "6c", 0, 0, 0.373], ["Mn", "9d", 0.5, 0, 0.5], ["Ti", "3a", 0, 0, 0], ["S", "6c", 0, 0, 0.237], ["S", "18h", 0.1516, 0.8484, 0.0858]]}}, "notes_on_the_results": {"notes": ["The crystal's relaxation began in space group R-3m with 14 atoms in the primitive cell, and didn't keep that symmetry.", "Through its 4 S, Mg shares corners with 9 Mn and 3 Ti. Through its 6 S, each Mn shares edges with 4 Mn and 2 Ti, and corners with 6 Mg. Through its 6 S, Ti shares edges with 6 Mn, and corners with 6 Mg.", "The formation energy is relative to hcp Mg, antiferromagnetic δ-Mn (lower in r²SCAN than its usual form), ω-Ti (lower in r²SCAN than its usual form) and orthorhombic S₈.", "The MnS in the mixture lies 45 meV per atom below its usual form, which is in space group Fm-3m (COD 9008675).", "Another structure of this formula, one from the Materials Project in space group R-3m, lies 4 meV per atom above the crystal, which counts as a tie, and has nearly the same volume.", "Against the structure on which the magnetic orders were first compared, the lowest one's relaxation strains the crystal by up to 4.6% and shifts atoms by up to 0.11 Å."]}, "run_times": {"relaxation_and_ground_state": ["The learned potential PET-OMat, first guess at the structure, which DFT may not use (14 atoms): 9 s on 4 vCPUs (AMD EPYC).", "r²SCAN single point (14 atoms, 50 k-points, spin-polarised): 11 s on 4 vCPUs (AMD EPYC).", "r²SCAN single point, 14 runs (spin-polarised): from 7 s (14 atoms, 196 k-points, light settings) to 37 s (28 atoms, 108 k-points, light settings) on 16 vCPUs (AMD EPYC), summing to 4.2 min.", "r²SCAN relaxation, 3 runs (14 atoms, 5×5×5 k-mesh, spin-polarised): from 11 s (6 steps) to 31 s (9 steps) on 16 vCPUs (AMD EPYC), summing to 72 s.", "r²SCAN single point with band energies (14 atoms, 7×7×7 k-mesh, bands at 239 k-points, spin-polarised): 31 s on 16 vCPUs (AMD EPYC).", "Together these used 96 vCPU-minutes."]}}